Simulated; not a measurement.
{"formula": "PbCuCoF6", "space_group": "C2/c", "property": "relaxed structure and formation energy", "method": {"name": "r²SCAN+U (U = 2.3 eV on Co)", "program": "dft", "known_error": "On oxides and halides with a U in our tests, it missed measured formation enthalpies by 0.03 eV per atom and volumes by 1% on average. Its competing phases and elements may have used any of our builds. Put on one zero, their energies agreed within 0.13 meV per atom in nine of ten, but about one magnetic run in fifty ended in another state."}, "notes": ["A learned potential took the relaxation's first steps, and DFT finished it. No distortion of lower symmetry was looked for, except any that an order of spins or orbitals brings, so the crystal may be unstable against one.", "The values with spin–orbit coupling rest on a further run, with no atom moved and the spins started along c. All the others leave it out. In our tests on four compounds of Pb, formation energies lay 0.12 eV per atom below measured enthalpies on average without the coupling, and 0.03 below with it.", "The hull is built from a list of measured and predicted phases of these elements, in the same method. Most of those were relaxed by a learned potential and then loosely by DFT, which in a few left the potential's cell as it was.", "The energies of the metals with a U, and of O₂, F₂ and Cl₂, each have a shift that is fitted to measured formation enthalpies.", "In our tests on fluorides of Cr and Co, the method favoured the metal's higher valence by about 0.2 eV per metal atom, which bears on the energy above the hull.", "A label such as F1 counts that element's sites, in the structure's order.", "The formation energy is relative to fcc Pb, fcc Cu, Co's fitted energy and F₂'s fitted energy.", "Our list of phases has no other structure of this formula, so none was compared.", "Its gap is called direct or indirect in the zone of the magnetic cell, which is twice as large as the crystal's primitive cell and folds its bands.", "r²SCAN+U can choose the wrong magnetic order, or give one to a crystal that really has none."], "caution": "Some of these results are doubtful; see the notes after them.", "structure": {"cell": {"a": 5.53, "b": 9.036, "c": 10.478, "beta": 92.05}, "sites": [["Pb", "4a", 0, 0, 0], ["Cu", "4e", 0, 0.3265, 0.25], ["Co", "4e", 0, 0.6652, 0.25], ["F", "8f", 0.1386, 0.4863, 0.351], ["F", "8f", 0.1669, 0.1909, 0.8661], ["F", "8f", 0.1777, 0.1781, 0.3473]], "relaxed_in": "r²SCAN+U (U = 2.3 eV on Co)", "before_relaxation": {"source": "a calculated one from the Alexandria database", "space_group": "P-31c", "cell": {"a": 5.427, "c": 10.5}, "sites": [["Pb", "2b", 0, 0, 0], ["Cu", "2c", "1/3", "2/3", 0.25], ["Co", "2d", "2/3", "1/3", 0.25], ["F", "12i", 0.0003, 0.3631, 0.6443]]}}, "values": {"formation_energy_eV_per_atom": -2.231, "energy_above_hull_meV_per_atom": 38, "band_gap_eV": 1.29, "gap_is_direct": true, "least_direct_gap_eV": 1.29, "density_g_per_cm3": 5.63, "volume_Å3_per_atom": 14.54, "magnetic_order": "antiferromagnetic", "kind_of_order_is_decided_in_this_method": true, "net_moment_μB_per_formula_unit": 0.0, "formation_energy_with_spin_orbit_eV_per_atom": -2.188, "band_gap_with_spin_orbit_eV": 1.28, "dimensions_of_bonding": 3, "is_polar": false, "nearest_neighbours_Å": {"Cu–F": 1.93, "Co–F": 1.99, "Pb–F": 2.43}, "neighbours": {"Pb": "6 F (2 at 2.43, 2 at 2.49 and 2 at 2.50 Å) [PbF₆ octahedron, angles 85 to 95°]", "Cu": "6 F (4 at 1.93 and 2 at 2.25 Å) [CuF₆ octahedron, uneven bonds, angles 80 to 94°]", "Co": "6 F (2 at 1.99, 2 at 2.06 and 2 at 2.09 Å) [CoF₆ octahedron, angles 77 to 98°]", "F1": "1 Cu at 1.93 Å, 1 Co at 2.06 Å (Cu–F–Co 100°) and 1 Pb at 2.49 Å", "F2": "1 Co at 1.99 Å, 1 Cu at 2.25 Å and 1 Pb at 2.43 Å", "F3": "1 Cu at 1.93 Å, 1 Co at 2.09 Å (Cu–F–Co 102°) and 1 Pb at 2.50 Å"}, "shortest_distances_of_other_pairs_Å": {"Cu–Co": 3.06, "Pb–Cu": 3.95}, "lowest_mixture_of_other_formulas": [{"formula": "Pb2CuF6", "space_group": "P2_1/c", "share_of_atoms": 0.5, "formation_energy_eV_per_atom": -2.347, "structure_is_from": "our own calculations"}, {"formula": "CoF2", "space_group": "P4_2/mnm", "share_of_atoms": 0.333, "formation_energy_eV_per_atom": -2.363, "structure_is_from": "the Materials Project"}, {"formula": "CuF2", "space_group": "P2_1/c", "share_of_atoms": 0.167, "formation_energy_eV_per_atom": -1.847, "structure_is_from": "the Materials Project"}], "energy_above_that_mixture_meV_per_atom": 38}, "notes_on_the_results": {"notes": ["The crystal's relaxation began in space group P-31c with 18 atoms in the primitive cell, and didn't keep that symmetry.", "Through its 6 F, Pb shares corners with 6 Cu and 6 Co. Through its 6 F, Cu shares edges with 3 Co, and corners with 6 Pb. Through its 6 F, Co shares edges with 3 Cu, and corners with 6 Pb.", "Occupations of the d shells' natural orbitals, out of 1 for each spin, with U = 2.3 eV on Co: Co, majority 1.00 × 4, 0.99 and minority 1.00 × 2, 0.10, 0.08, 0.03.", "The electrons with a U may settle in several states, and this is the lowest that a search found in this cell.", "The crystal has moments on Cu, which has no U, and in our tests on such compounds the gap in r²SCAN+U was typically a third of HSE06's."]}, "run_times": {"relaxation_and_ground_state": ["The learned potential PET-OMat, first guess at the structure, which DFT may not use (18 atoms): 9 s on 4 vCPUs (Intel Xeon).", "r²SCAN+U single point, 3 runs (18 atoms, spin-polarised): from 32 s to 88 s (both of those: 48 k-points) on 4 vCPUs, summing to 3.0 min.", "r²SCAN+U single point, 9 runs (spin-polarised): from 18 s (18 atoms, 144 k-points, light settings) to 68 s (18 atoms, 405 k-points) on 16 vCPUs (Intel Xeon), summing to 6.2 min.", "r²SCAN+U search for the lowest filling of the orbitals, 3 runs (spin-polarised, light settings): from 54 s (36 atoms, 6 k-points) to 8.2 min (18 atoms, 12 k-points) on 4 vCPUs, summing to 16 min.", "r²SCAN+U relaxation (18 atoms, 196 k-points, spin-polarised, 5 steps): 2.8 min on 16 vCPUs (Intel Xeon).", "r²SCAN+U single point, 14 runs: from 13 s (18 atoms, 144 k-points, light settings) to 53 s (18 atoms, 45 k-points, spin-polarised, light settings) on 4 vCPUs, summing to 8.4 min.", "r²SCAN+U single point, 39 runs (spin-polarised): from 13 s (36 atoms, 24 k-points, light settings) to 3.1 min (36 atoms, 72 k-points) on 16 vCPUs (Intel Xeon), summing to 29 min.", "r²SCAN+U relaxation, 5 runs (spin-polarised): from 31 s (18 atoms, 75 k-points, 9 steps) to 2.3 min (36 atoms, 72 k-points, 6 steps) on 16 vCPUs (Intel Xeon), summing to 6.5 min.", "r²SCAN+U single point with band energies, 3 runs (36 atoms, spin-polarised): from 41 s (12 k-points, bands at 13 k-points) to 60 s (72 k-points, bands at 25 k-points) on 16 vCPUs (Intel Xeon), summing to 2.5 min.", "r²SCAN+U+SOC single point with band energies (36 atoms, 12 k-points, bands at 13 k-points): 98 s on 16 vCPUs (Intel Xeon).", "Together these used 15 vCPU-hours."]}}